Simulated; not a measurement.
{"formula": "BaSnSi3O9", "space_group": "P-6c2", "property": "pair of antisites", "of": {"defect": "Si and Sn on each other's sites", "charge": 0}, "method": {"name": "r²SCAN supercell, relaxed in a fixed cell", "program": "dft", "known_error": "It wasn't checked against measurement; in our tests larger cells changed it by up to 0.52 eV, and may change it by more where the two atoms aren't neighbours or leave their sites."}, "notes": ["Two nearby atoms of unlike elements, from among Ba, Si and Sn, were exchanged in a supercell of 84 atoms that repeats every 11.7 Å, and all atoms were relaxed in the fixed cell.", "Only the neutral defect was calculated, though in a crystal with a gap a charged one may cost less.", "The values leave out spin–orbit coupling.", "The remaining notes are on the crystal's structure and ground state.", "The gap in r²SCAN is typically 20 to 30% too narrow, by our tests."], "structure": {"cell": {"a": 6.753, "c": 9.888}, "sites": [["Ba", "2a", 0, 0, 0], ["Sn", "2c", "1/3", "2/3", 0], ["Si", "6k", 0.4479, 0.0503, 0.25], ["O", "6k", 0.4173, 0.2774, 0.25], ["O", "12l", 0.0873, 0.41, 0.1144]], "relaxed_in": "r²SCAN", "starting_structure": "a measured one from the Crystallography Open Database"}, "values": {"energy_to_exchange_two_nearby_atoms_eV": 2.6}, "ground_state": {"method": "r²SCAN", "program": "dft", "energy_above_hull_meV_per_atom": 0, "magnetic_order": "none"}, "notes_on_the_results": {"notes": ["The cheapest pair is Si–Sn (3.38 Å), whose exchange takes 2.60 eV.", "The mean distance to the atoms that were nearest to each site goes from 1.63 to 1.94 Å with Sn on Si's site (4 O) and from 2.04 to 1.80 Å with Si on Sn's site (6 O). The distances that shorten by 0.4 Å or more, to under 3.6 Å, are 1 O–Sn from 3.39 to 2.65 Å, 1 Si–Sn from 3.99 to 3.51 Å, 1 O–O from 2.94 to 2.54 Å, 3 O–Si from 3.98 to 3.54 Å, 1 O–O from 3.84 to 3.39 Å and 2 O–O from 4.03 to 3.53 Å.", "The crystal's gap in r²SCAN is 4.66 eV, and the swap leaves no level deep in it, and no free electrons or holes.", "A learned potential (PET-OMat) gave DFT its first guess, and found no other low minimum by pushing the atoms around this pair, leaving aside any in which it goes back. Further pairs were relaxed only with that potential, which puts Ba–Sn (3.90 Å) and Ba–Si (3.79 Å) higher, though it can misrank them."]}, "run_times": {"this_property": ["The learned potential PET-OMat, relaxations of a supercell with an antisite pair (84 atoms, 3 defect positions): 2.4 min on 16 vCPUs (AMD EPYC).", "r²SCAN relaxation in a fixed cell, 2 runs (84 atoms, 9 k-points): 58 s (9 steps) and 61 s (6 steps) on 16 vCPUs (AMD EPYC).", "r²SCAN single point, 3 runs (84 atoms): from 42 s (16 k-points) to 59 s (9 k-points, spin-polarised) on 16 vCPUs (AMD EPYC), summing to 2.5 min.", "r²SCAN single point, 2 runs (28 atoms): 16 s (3×3×3 k-mesh) and 19 s (48 k-points) on 4 vCPUs (AMD EPYC).", "Together these used 1.9 vCPU-hours.", "Its runs, timed or not, include those on the perfect crystal."]}}